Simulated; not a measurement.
{"formula": "RbCuUTe3", "space_group": "Cmcm", "property": "band gap", "method": {"name": "HSE06, without phonons or spin–orbit coupling", "program": "dft", "known_error": "We have no test on such magnets, and in our tests on four magnetic dioxides of actinides HSE06 missed the measured gap by 0.3 eV on average."}, "notes": ["Whether the gap is direct is judged in the zone of the magnetic cell, which is twice as large as the crystal's primitive cell and folds its bands.", "Spin–orbit coupling, which is left out, splits a partly filled f shell, and may change this gap markedly.", "The remaining notes are on the crystal's structure and ground state.", "A partly filled 5f shell has several states in r²SCAN, and a calculation can end in one that is up to 0.1 eV per atom above the lowest, with another gap and another ranking of the magnetic orders.", "The ground state's moments on uranium are the spins alone, without the orbital moments that spin–orbit coupling brings. The real moments on uranium, and their order, may be quite different, or they may vanish.", "r²SCAN+rVV10 can choose the wrong magnetic order, or give one to a crystal that really has none."], "caution": "The crystal's structure or ground state is in some doubt; see the notes after the results.", "values": {"band_gap_eV": 1.59, "gap_type": "indirect", "least_direct_gap_eV": 1.77, "band_gap_with_spin_orbit_eV": null}, "structure": {"cell": {"a": 4.335, "b": 15.924, "c": 11.436}, "sites": [["Rb", "4c", 0, 0.2558, 0.25], ["Cu", "4c", 0, 0.5346, 0.25], ["U", "4a", 0, 0, 0], ["Te", "4c", 0, 0.9376, 0.25], ["Te", "8f", 0, 0.3709, 0.5635]], "relaxed_in": "r²SCAN+rVV10", "starting_structure": "a calculated one from the Open Quantum Materials Database"}, "ground_state": {"method": "r²SCAN+rVV10", "program": "dft", "energy_above_hull_meV_per_atom": 0, "band_gap_eV": 0.54, "band_gap_with_spin_orbit_eV": 0.44, "magnetic_order": "antiferromagnetic"}, "notes_on_the_results": {"notes": ["HSE06 with spin–orbit coupling isn't set up here for magnets. The change that the coupling makes in r²SCAN+rVV10 would leave a gap of 1.49 eV, but what it does to this partly filled shell there needn't hold in HSE06.", "The remaining notes are on the crystal's structure and ground state.", "The ground state's band edges weren't searched for again with spin–orbit coupling, so its gap with that may be too wide."]}, "run_times": {"this_property": ["HSE06 single point with band energies, 2 runs (24 atoms, 8 k-points, bands at 5 k-points, spin-polarised): 32 to 78 min each on 32 vCPUs (Intel Xeon).", "PBEsol+U single point, 2 runs (24 atoms, 4 k-points, spin-polarised): 90 s to 18 min each on 4 vCPUs (Intel Xeon).", "PBEsol+U search for the lowest filling of the orbitals (24 atoms, 4 k-points, spin-polarised, light settings): 17 min on 4 vCPUs (Intel Xeon).", "Together these used 61 vCPU-hours."]}}